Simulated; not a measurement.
{"formula": "Al2O3", "crystal": "Al2O3", "space_group": "R-3c", "property": "how much a point defect lowers the lattice thermal conductivity", "of": {"defect": "H between the atoms", "charge": 1, "unpaired_electrons": 0, "masses_amu": {"H": 1.0}, "1e20_per_cm3_as_percent_of_the_atoms": 0.085}, "series": ["Defects between the atoms in Al2O3, at a charge of +1, as scatterers of heat", "H between the atoms in Al2O3, at each charge, as a scatterer of heat", "H between the atoms in different crystals, at a charge of +1, as a scatterer of heat"], "method": {"programs": "VASP 6.6.1 for the forces, phono3py 4.13 for three-phonon scattering and the Boltzmann equation, FourPhonon 1.3 for four-phonon scattering, and our own scripts for the sum over the three lowest branches, isotope scattering (by Tamura's formula), relaxations, force constants and T-matrix", "steps": ["The defect's spin and starting structure were taken from a separate search of ours in VASP, among several structures. By that search's energies in r²SCAN, set against HSE06's band edges, this is its stable charge for Fermi levels from 0 to 5.5 eV above the valence-band top, in a gap of 8.11 eV.", "It was relaxed in r²SCAN in supercells of 80 and 160 sites, and from r²SCAN's structure in HSE06 and in PBEsol in 80, each at that method's own lattice constants, in a uniform background charge. Its distances and stretching constants are given for the large supercell in r²SCAN, and for the small one in the other two.", "In each of those, force constants were calculated for the guest and its first neighbours, and for any far-moved or spin-bearing atoms and their neighbours, by moves of ±0.02 Å, with symmetry used for equivalent atoms. In r²SCAN's small supercell that was done for the nearest 16 atoms, out to about the second neighbours, and every method takes the outer ones' part from there. HSE06 and PBEsol take the change from the small supercell to the large one from r²SCAN. Further out, to about 8 Å, the change in the force constants comes from the defect's strain and the pure crystal's third-order constants.", "Each phonon's rate of scattering is the T-matrix's, which holds to all orders for one defect in an endless crystal (after Mingo and others, 2010). It's averaged over the defect's orientations, multiplied by the concentration, and added to the phonon's other rates. A rate that is given for a frequency is a weighted mean over the phonons within about 12% of it, each scaled to it as the fourth power (or within about 20% and as the square, for the pure crystal's). So near a sharp resonance it can be far from the rate at that very frequency. Mass and bonds interfere, so their separate parts don't add up to the whole. A resonance here is a frequency at which one scattering channel's phase shift rises through an odd multiple of π/2, where that channel scatters as strongly as it can. It may be sharp or very broad, and is counted only if the shift goes on by at least 0.1π before it falls back. The shifts are found with the crystal's spectrum smoothed over about 0.2% of its highest frequency, so a resonance that needs a sharper feature of that spectrum, such as a flat band's edge, isn't counted. In 200 tests on coarser grids of frequencies and wavevectors, 96% gave the same result within 3%. In the others the lowest resonance moved by up to 60%, or was found on only one grid.", "The pure crystal was relaxed in each method, at 0 K and with no thermal expansion. HSE06's was relaxed in r²SCAN with the hybrid's change in the forces and stress added, as found in a supercell of 80 atoms.", "Its harmonic force constants come from moving each atom by ±0.02 Å, in r²SCAN in a supercell of 160 atoms. HSE06's and PBEsol's are those, plus the method's own difference from r²SCAN in 80 atoms. Each supercell has one k-point, away from Γ, and a cutoff of 420 eV. The dipoles' long-range part has VASP's Born charges in PBEsol, and the electronic permittivity in r²SCAN from our DFT code. It's multiplied by 1.01 in HSE06 and 0.92 in PBEsol, as fitted to their distant force constants.", "Its third- and fourth-order constants were fitted to the forces in small, randomly shaken supercells, in r²SCAN and in PBEsol. HSE06 has no fit of its own. It takes r²SCAN's, with the third order multiplied by 0.99, the ratio of the two methods' cubic forces in one shaken supercell.", "The conductivity is the lattice's alone, with three-phonon, four-phonon and natural isotope scattering, and is a mean over directions unless one is named. Relaxation times were summed over a mesh of 2,535 wavevectors, except in the three lowest branches, which our own script summed over 6,000 distinct ones that crowd towards Γ. There the three- and four-phonon rates are interpolated, with the three-phonon ones near Γ calculated on meshes two and four times as fine. For longer waves than were calculated, both are taken to fall as the square of the frequency. What the full solution of the Boltzmann equation adds to the relaxation times' result was taken from a mesh of 441 wavevectors, and the tunnelling between branches was added."], "known_error": "This method missed our pass mark against measurements at 300 K. For 11 impurities that give few free carriers, r²SCAN's added thermal resistivity is typically off by a factor of 1.6, either way, where the mark was 1.5. The worst three are off by 2.5 to 3, and the conductivity itself typically by 22%. Of 21 pairs of their samples that differ clearly, 15 are in the right order. A twelfth impurity gave no result. No oxide or interstitial is in that check. It's much worse for dopants that give free carriers. For five in Si, 3C-SiC and GaN, the measured added resistivity is typically four times r²SCAN's, and can be far more, probably because the carriers' own scattering is left out. So these values aren't those of a crystal with that many free carriers. The change in the force constants is cut off beyond the nearest atoms, in every method alike. Against r²SCAN's own forces for a frozen sound wave, on ten dopants, that put the bonds' part of the scattering off by about 10% in the middle of the acoustic band, and by a typical factor of 1.5 (2.7 at worst) at the lowest frequencies tested, either way. Against published calculations of 12 defects, r²SCAN's added resistivity is within 40% for nine. For three shallow dopants it's about two to four times smaller than theirs, which we haven't explained."}, "results": {"r²SCAN": {"mean_conductivity_at_300_K_without_free_carriers_W_per_m_K": {"pure": 38.8, "1e17 per cm³": 38.8, "1e18 per cm³": 38.8, "1e19 per cm³": 38.5, "1e20 per cm³": 35.7, "1e21 per cm³": 25.3}, "defects_per_cm3_that_lower_it_by": {"a tenth": 1.3e+20, "half": "over 1e21"}, "with_1e20_defects_per_cm3": {"fall_at_300_K_percent": 8.0, "added_thermal_resistivity_at_300_K_m_K_per_kW": 2.2, "conductivity_at_300_K_with_part_of_the_scattering_W_per_m_K": {"the change of the bonds alone, as if the guest had no mass": 35.8}, "other_conductivities_W_per_m_K": {"across c, at 300 K": {"pure": 38.9, "with_defects": 35.9}, "along c, at 300 K": {"pure": 38.7, "with_defects": 35.4}, "at 200 K": {"pure": 76.0, "with_defects": 66.2}, "at 400 K": {"pure": 26.5, "with_defects": 25.0}, "at 600 K": {"pure": 16.7, "with_defects": 16.2}, "with boundaries that limit free paths to 20 nm, at 300 K": {"pure": 13.3, "with_defects": 12.2}, "with boundaries that limit free paths to 100 nm, at 300 K": {"pure": 22.5, "with_defects": 20.3}, "with boundaries that limit free paths to 1000 nm, at 300 K": {"pure": 32.2, "with_defects": 29.2}}, "below_which_half_of_the_heat_is_carried_by_relaxation_times_at_300_K": {"frequency_THz": {"pure": 5.1}, "free_path_nm": {"pure": 53}}, "mean_scattering_rates_of_phonons_at_300_K_per_ns": {"2 THz": {"by_the_defects": 0.16, "by_their_bonds_alone": 0.16, "in_the_pure_crystal": 33}, "3 THz": {"by_the_defects": 0.92, "by_their_bonds_alone": 0.91, "in_the_pure_crystal": 75}, "4 THz": {"by_the_defects": 3.6, "by_their_bonds_alone": 3.5, "in_the_pure_crystal": 130}, "6 THz": {"by_the_defects": 39, "by_their_bonds_alone": 36, "in_the_pure_crystal": 260}, "8 THz": {"by_the_defects": 60, "by_their_bonds_alone": 56, "in_the_pure_crystal": 360}, "12 THz": {"by_the_defects": 90, "by_their_bonds_alone": 90, "in_the_pure_crystal": 350}}}, "lowest_resonance": {"frequency_THz": 9.1}, "the_guest's_neighbours": [{"to": "1 O", "distance_Å": 1.0, "stretching_constant_eV_per_Å2": 32.5}, {"to": "1 O", "distance_Å": 1.7, "stretching_constant_eV_per_Å2": -2.0}, {"to": "1 Al", "distance_Å": 2.02, "stretching_constant_eV_per_Å2": 3.7}, {"to": "1 Al", "distance_Å": 2.1, "stretching_constant_eV_per_Å2": 3.7}, {"to": "1 O", "distance_Å": 2.15, "stretching_constant_eV_per_Å2": -0.5}, {"to": "1 O", "distance_Å": 2.27, "stretching_constant_eV_per_Å2": -0.6}, {"to": "1 Al", "distance_Å": 2.3, "stretching_constant_eV_per_Å2": 2.4}], "principal_stiffnesses_against_moving_that_atom_alone_eV_per_Å2": {"H": [2.9, 6.0, 33.6]}}, "HSE06": {"mean_conductivity_at_300_K_without_free_carriers_W_per_m_K": {"pure": 36.7, "1e17 per cm³": 36.7, "1e18 per cm³": 36.6, "1e19 per cm³": 36.3, "1e20 per cm³": 33.9, "1e21 per cm³": 24.1}, "defects_per_cm3_that_lower_it_by": {"a tenth": 1.4e+20, "half": "over 1e21"}, "with_1e20_defects_per_cm3": {"fall_at_300_K_percent": 7.6, "added_thermal_resistivity_at_300_K_m_K_per_kW": 2.3, "conductivity_at_300_K_with_part_of_the_scattering_W_per_m_K": {"the change of the bonds alone, as if the guest had no mass": 34.0}, "other_conductivities_W_per_m_K": {"across c, at 300 K": {"pure": 36.7, "with_defects": 34.0}, "along c, at 300 K": {"pure": 36.6, "with_defects": 33.7}, "at 200 K": {"pure": 71.3, "with_defects": 62.4}, "at 400 K": {"pure": 25.2, "with_defects": 23.8}, "at 600 K": {"pure": 15.9, "with_defects": 15.4}, "with boundaries that limit free paths to 20 nm, at 300 K": {"pure": 12.9, "with_defects": 11.9}, "with boundaries that limit free paths to 100 nm, at 300 K": {"pure": 21.5, "with_defects": 19.5}, "with boundaries that limit free paths to 1000 nm, at 300 K": {"pure": 30.5, "with_defects": 27.8}}, "below_which_half_of_the_heat_is_carried_by_relaxation_times_at_300_K": {"frequency_THz": {"pure": 5.1}, "free_path_nm": {"pure": 51}}, "mean_scattering_rates_of_phonons_at_300_K_per_ns": {"2 THz": {"by_the_defects": 0.18, "by_their_bonds_alone": 0.18, "in_the_pure_crystal": 35}, "3 THz": {"by_the_defects": 1.0, "by_their_bonds_alone": 1.0, "in_the_pure_crystal": 80}, "4 THz": {"by_the_defects": 4.1, "by_their_bonds_alone": 4.0, "in_the_pure_crystal": 140}, "6 THz": {"by_the_defects": 43, "by_their_bonds_alone": 39, "in_the_pure_crystal": 280}, "8 THz": {"by_the_defects": 61, "by_their_bonds_alone": 58, "in_the_pure_crystal": 380}, "12 THz": {"by_the_defects": 92, "by_their_bonds_alone": 92, "in_the_pure_crystal": 380}}}, "lowest_resonance": {"frequency_THz": 10}, "the_guest's_neighbours": [{"to": "1 O", "distance_Å": 1.0, "stretching_constant_eV_per_Å2": 35.1}, {"to": "1 O", "distance_Å": 1.71, "stretching_constant_eV_per_Å2": -2.0}, {"to": "1 Al", "distance_Å": 2.03, "stretching_constant_eV_per_Å2": 3.8}, {"to": "1 Al", "distance_Å": 2.1, "stretching_constant_eV_per_Å2": 3.7}, {"to": "1 O", "distance_Å": 2.14, "stretching_constant_eV_per_Å2": -0.6}, {"to": "1 O", "distance_Å": 2.28, "stretching_constant_eV_per_Å2": -0.6}, {"to": "1 Al", "distance_Å": 2.3, "stretching_constant_eV_per_Å2": 2.4}], "principal_stiffnesses_against_moving_that_atom_alone_eV_per_Å2": {"H": [2.9, 6.1, 35.9]}}, "PBEsol": {"mean_conductivity_at_300_K_without_free_carriers_W_per_m_K": {"pure": 35.9, "1e17 per cm³": 35.9, "1e18 per cm³": 35.9, "1e19 per cm³": 35.6, "1e20 per cm³": 33.2, "1e21 per cm³": 23.8}, "defects_per_cm3_that_lower_it_by": {"a tenth": 1.4e+20, "half": "over 1e21"}, "with_1e20_defects_per_cm3": {"fall_at_300_K_percent": 7.6, "added_thermal_resistivity_at_300_K_m_K_per_kW": 2.3, "conductivity_at_300_K_with_part_of_the_scattering_W_per_m_K": {"the change of the bonds alone, as if the guest had no mass": 33.2}, "other_conductivities_W_per_m_K": {"across c, at 300 K": {"pure": 36.1, "with_defects": 33.5}, "along c, at 300 K": {"pure": 35.5, "with_defects": 32.6}, "at 200 K": {"pure": 69.5, "with_defects": 61.0}, "at 400 K": {"pure": 24.7, "with_defects": 23.3}, "at 600 K": {"pure": 15.6, "with_defects": 15.1}, "with boundaries that limit free paths to 20 nm, at 300 K": {"pure": 12.7, "with_defects": 11.7}, "with boundaries that limit free paths to 100 nm, at 300 K": {"pure": 21.2, "with_defects": 19.2}, "with boundaries that limit free paths to 1000 nm, at 300 K": {"pure": 29.9, "with_defects": 27.3}}, "below_which_half_of_the_heat_is_carried_by_relaxation_times_at_300_K": {"frequency_THz": {"pure": 5.0}, "free_path_nm": {"pure": 49}}, "mean_scattering_rates_of_phonons_at_300_K_per_ns": {"2 THz": {"by_the_defects": 0.16, "by_their_bonds_alone": 0.16, "in_the_pure_crystal": 36}, "3 THz": {"by_the_defects": 0.94, "by_their_bonds_alone": 0.93, "in_the_pure_crystal": 81}, "4 THz": {"by_the_defects": 3.7, "by_their_bonds_alone": 3.6, "in_the_pure_crystal": 140}, "6 THz": {"by_the_defects": 39, "by_their_bonds_alone": 37, "in_the_pure_crystal": 280}, "8 THz": {"by_the_defects": 66, "by_their_bonds_alone": 62, "in_the_pure_crystal": 360}, "12 THz": {"by_the_defects": 93, "by_their_bonds_alone": 92, "in_the_pure_crystal": 380}}}, "lowest_resonance": {"frequency_THz": 8.7}, "the_guest's_neighbours": [{"to": "1 O", "distance_Å": 1.03, "stretching_constant_eV_per_Å2": 26.7}, {"to": "1 O", "distance_Å": 1.65, "stretching_constant_eV_per_Å2": -2.2}, {"to": "1 Al", "distance_Å": 2.01, "stretching_constant_eV_per_Å2": 3.7}, {"to": "1 Al", "distance_Å": 2.12, "stretching_constant_eV_per_Å2": 3.6}, {"to": "1 O", "distance_Å": 2.17, "stretching_constant_eV_per_Å2": -0.6}, {"to": "1 O", "distance_Å": 2.28, "stretching_constant_eV_per_Å2": -0.6}, {"to": "1 Al", "distance_Å": 2.34, "stretching_constant_eV_per_Å2": 2.3}], "principal_stiffnesses_against_moving_that_atom_alone_eV_per_Å2": {"H": [2.9, 5.9, 27.1]}}}, "agreement": "At 300 K, 1e20 of these defects per cm³ lower the mean conductivity by 8% in r²SCAN, 7.6% in HSE06 and 7.6% in PBEsol. So the methods agree closely on the added resistivity, whose largest value is 1.03 times the smallest. The lowest resonance is at 9.1 THz in r²SCAN, 10 THz in HSE06 and 8.7 THz in PBEsol.", "structure": {"host": {"cell_in_Å": {"r²SCAN": {"a": 4.754, "c": 12.98}, "HSE06": {"a": 4.751, "c": 12.973}, "PBEsol": {"a": 4.773, "c": 13.008}}, "sites_in_r²SCAN": [["Al", "12c", 0.0, 0.0, 0.1482], ["O", "18e", 0.3063, 0.0, 0.25]], "starting_structure": "a measured one from the Crystallography Open Database"}, "the_guest's_place_in_r²SCAN_as_fractions_of_the_cell": [0.261, 0.824, 0.186], "nearby_atoms_in_r²SCAN_in_Å_from_the_guest_with_x_along_a_and_y_in_the_plane_of_a_and_b": [["H", 0.0, 0.0, 0.0], ["O", -0.06, 0.65, 0.76], ["O", -0.89, -0.7, -1.27], ["Al", -1.78, 0.78, -0.56], ["Al", 0.8, -0.72, 1.8], ["O", 1.46, 0.84, -1.34], ["O", 0.0, -2.11, 0.85], ["Al", 0.78, 2.17, -0.06], ["Al", 0.74, -0.65, -2.22], ["O", -2.37, -0.51, 0.83], ["O", -0.74, 2.09, -1.32], ["O", 2.38, -0.55, 0.85], ["Al", -1.66, -2.02, 0.0], ["Al", -1.71, 0.69, 2.19], ["O", 1.64, -2.01, -1.33], ["O", -0.72, -0.65, 2.99]]}, "notes": {"on all the methods": ["These values are for this defect alone, spread at random, with no clusters or precipitates. The higher concentrations may be far more than the crystal can dissolve.", "A charged defect comes with free carriers or with other defects that balance its charge, and their own scattering is left out, as is any heat that carriers conduct. For a shallow dopant, the free carriers can scatter more than the dopant does.", "The charge's pull on the ions is included only within the supercell. In 16 tests in r²SCAN, carrying it on to 11 Å by Coulomb's law typically raised the added resistivity by about 10% (from −4 to +21%), so it's probably a little low here, unless other charges screen that pull. The rates at the lowest frequencies typically rose by half, and at most nearly threefold, while some others fell. In 56 more tests it moved the lowest resonance by over 10% in about a tenth, and at most by a factor of two.", "Spin–orbit coupling is left out.", "In r²SCAN, the added resistivity at 1e20 per cm³ changes by 0.28% without the finest mesh of wavevectors, by relaxation times, and by 2.9% if the second neighbours' own force constants come from the strain alone.", "One of the pure crystal's shear moduli can be found from its long waves in two ways, which elasticity requires to agree. As speeds of sound, they differ by 7% in r²SCAN, probably from errors in the supercell's most distant force constants. ", "The pure crystal's own force constants and scattering rates were calculated once beforehand, in 304 core-hours, which the runs below leave out.", "VASP prints its BRMIX warning once in a charged cell's first, rough run, since that starts from neutral atoms' density. That one is harmless."]}, "run_times": ["r²SCAN relaxation in VASP, 2 runs (81 to 161 atoms): 400 to 571 s each on 16 vCPUs (AMD EPYC).", "r²SCAN force constants in VASP, 6 runs (81 to 161 atoms): 1,239 to 2,586 s each on 16 vCPUs (AMD EPYC, Intel Xeon).", "the change in the force constants, and the supercell's stability, 4 runs: 1 to 2 s each on 4 vCPUs (AMD EPYC).", "the T-matrix, and the Boltzmann equation in phono3py, 3 runs: 185 to 250 s each on 16 vCPUs (AMD EPYC, Intel Xeon).", "the scattering's phase shifts, for any resonances, 3 runs: 65 to 79 s each on 16 vCPUs (AMD EPYC, Intel Xeon).", "HSE06 relaxation in VASP (81 atoms): 567 s on 16 vCPUs (AMD EPYC).", "HSE06 force constants in VASP, 3 runs (81 atoms): 1,648 to 2,587 s each on 16 vCPUs (AMD EPYC).", "PBEsol relaxation in VASP (81 atoms): 111 s on 16 vCPUs (AMD EPYC).", "PBEsol force constants in VASP (81 atoms): 1,296 s on 16 vCPUs (AMD EPYC)."]}